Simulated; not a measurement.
{"formula": "(NH4)2FeF5·H2O", "space_group": "Pbcn", "property": "effective masses", "method": {"name": "r²SCAN+U+rVV10 without spin–orbit coupling or phonons, as the bare bands' conductivity masses, averaged over each edge's carriers at 300 K", "program": "The DFT code and BoltzTraP2 26.3.1"}, "notes": ["A carrier's mass is the harmonic mean over directions.", "The distance to the next band is the least at one k-point, among the states within 0.1 eV of the edge.", "The moments are held in their order, which a real crystal may have lost at 300 K. Another order, even of nearly the same energy, can halve or double a heavy mass.", "Values are capped at 50 mₑ. A heavier mass is only rough, and the interpolation's noise can make it far too light.", "These masses can depend strongly on the U, and with the same U two codes differed by a quarter in one of our tests. Real carriers in such a crystal may hop as small polarons, which are left out.", "Coordinates of k are in the reciprocal axes of the conventional cell.", "The remaining notes are on the crystal's structure and ground state.", "In our tests on oxides, the gap in r²SCAN with a U missed measured ones by 0.5 eV on average, and was about as often too wide as too narrow.", "r²SCAN+U+rVV10 can choose the wrong magnetic order, or give one to a crystal that really has none."], "caution": "Some of these results are doubtful; see the notes after them.", "values": {"electron_mass_mₑ": "over 50", "electron_masses_by_direction_mₑ": {"along a": "over 50", "along b": "over 50", "along c": "over 50"}, "electron_density_of_states_mass_mₑ": 37, "effective_density_of_conduction_states_at_300_K_per_cm3": 5.6e+21, "conduction_bottom_at": "Γ", "distance_to_the_next_conduction_band_of_its_spin_eV": 0.0, "hole_mass_mₑ": 17, "hole_masses_by_direction_mₑ": {"along c": 6.0, "along b": "over 50", "along a": "over 50"}, "hole_density_of_states_mass_mₑ": 17, "effective_density_of_valence_states_at_300_K_per_cm3": 1.7e+21, "valence_top_at": "near k = (0, 0.3, 0.5)", "distance_to_the_next_valence_band_of_its_spin_eV": 0.0}, "structure": {"cell": {"a": 10.607, "b": 8.04, "c": 7.713}, "sites": [["N", "8d", 0.1997, 0.0405, 0.0549], ["H", "8d", -0.025, 0.3788, 0.1484], ["H", "8d", 0.1156, 0.0006, 0.6067], ["H", "8d", 0.185, 0.1371, 0.9691], ["H", "8d", 0.2446, 0.0543, 0.4904], ["H", "8d", 0.2442, 0.415, 0.6531], ["Fe", "4c", 0, 0.6987, 0.25], ["O", "4c", 0, 0.4472, 0.25], ["F", "4c", 0, 0.9389, 0.25], ["F", "8d", 0.066, 0.2912, 0.5188], ["F", "8d", 0.1728, 0.3101, 0.8387]], "relaxed_in": "r²SCAN+U+rVV10 (U = 2.5 eV on Fe)", "starting_structure": "a measured one from the Crystallography Open Database"}, "ground_state": {"method": "r²SCAN+U+rVV10", "program": "dft", "energy_above_hull_meV_per_atom": 0, "magnetic_order": "antiferromagnetic"}, "notes_on_the_results": {"notes": ["The conduction band comes within 0.02 eV of its bottom at a point near k = (0, 0.3, 0.5) too.", "Electrons, whose edge lies at Γ: 810 mₑ along a, 970 along b and 3400 along c, with a harmonic mean of 1200. Their band comes within 0.02 eV of that edge at a point near k = (0, 0.3, 0.5), where the gap counts as direct. Their density-of-states mass, with all bands and valleys, is 36.8 mₑ. At the edge's own wavevector, the next band of its spin lies 0.01 eV higher. Among the states within 0.1 eV of the edge, that vertical distance falls to zero.", "Holes, whose edge lies at a point near k = (0, 0.3, 0.5): 5.96 mₑ along c, 170 along b and 520 along a, with a harmonic mean of 17.1. Their density-of-states mass, with all bands and valleys, is 16.8 mₑ. At the edge's own wavevector, the next band of its spin lies 0.01 eV lower. Among the states within 0.1 eV of the edge, that vertical distance falls to zero.", "A check of the slopes at some points suggests that the interpolation makes the electrons about 8% too heavy."], "on_the_method": {"known_error": "We have no test on magnets or on crystals of molecules or on bands as narrow as its electrons' and holes', whose masses depend strongly on the functional and the U, and whose real carriers often hop as small polarons."}}, "run_times": {"this_property": ["r²SCAN+U+rVV10 single point with band energies, 7 runs (76 atoms, 72 k-points, spin-polarised): from 84 s (bands at 2 k-points) to 13 min (bands at 160 k-points) on 16 vCPUs (Intel Xeon), summing to 43 min.", "BoltzTraP2, band interpolation and Boltzmann transport (76 atoms, 20 bands, 112 irreducible k-points): 5 s on 4 vCPUs (Intel Xeon).", "Together these used 12 vCPU-hours."]}}